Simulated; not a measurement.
{"formula": "Fe5CoAl6", "space_group": "P2/m", "property": "surface energy and work function", "of": {"face": "(0 1 1)", "terminations": ["half a plane of Fe, with Al at 0.35 Å and Fe at 0.65 Å beneath it as cut", "half a plane of Fe, with Al at 0.46 Å beneath it as cut"]}, "method": {"name": "r²SCAN on a slab", "program": "dft", "known_error": "In our r²SCAN tests on four faces of Fe and Ni, work functions were 0.25 to 1.0 eV too low, and Fe's mean surface energy matched measurement; other magnets' are untested."}, "notes": ["The slab was started in the crystal's magnetic order, and no other was tried at the face.", "The surface stress is rough: in our test on one face of a metal, it went from 0.8 to 1.9 N/m with the mesh and the thickness.", "The moments are sizes, for each element's outermost atoms, however deep those lie. Each is within a sphere whose radius is about 0.4 of its atom's shortest bond, so a change in that bond at the face changes the value by that alone.", "The cut leaves half of one plane on each side, and a face that ends in a whole plane can have very different values.", "The cut breaks 37.5 Fe–Al (2.49 to 2.58 Å), 13.0 Fe–Fe (2.47 to 3.00 Å), 8.6 Al–Al (2.73 to 2.92 Å), 2.9 Co–Al (2.47 Å) and 1.4 Fe–Co (2.87 Å) bonds per nm², for the two new faces together.", "The slab's two sides differ, so its energy and stress are their means, and any pair of numbers is in the order of the terminations.", "The slab is bare and stoichiometric. A learned potential (PET-OMat) chose its cut and starting positions, from which r²SCAN relaxed it, with its middle held. A reconstruction may have been missed, and no other thickness was tried.", "The remaining notes are on the crystal's structure and ground state.", "r²SCAN puts the magnetic metals Cr, Fe and Co too low in energy beside many of their compounds, so one that has been made can seem unstable, most of all where that element is among its competing phases.", "r²SCAN can give a metal moments that are too large, or that the real one lacks, and can choose the wrong order."], "caution": "The crystal's structure or ground state is in some doubt; see the notes after the results.", "values": {"mean_surface_energy_J_per_m2": 2.22, "work_function_eV": [4.23, 4.15], "mean_tensile_surface_stress_averaged_over_directions_N_per_m": 1.4, "outer_atoms_move_out_from_slab_middle_A": [{"Fe": -0.04}, {"Fe": -0.22}], "moment_within_spheres_of_topmost_atoms_μB": [{"Fe": 2.9}, {"Fe": 2.79}], "their_moment_within_spheres_in_the_crystal_μB": [{"Fe": 2.13}, {"Fe": 2.13}]}, "structure": {"cell": {"a": 4.063, "b": 5.989, "c": 6.256, "beta": 103.55}, "sites": [["Fe", "1a", 0, 0, 0], ["Fe", "2m", 0.3486, 0, 0.6621], ["Fe", "2n", 0.3534, 0.5, 0.6525], ["Co", "1b", 0, 0.5, 0], ["Al", "2j", 0.5, 0.2604, 0], ["Al", "4o", 0.146, 0.253, 0.3243]], "relaxed_in": "r²SCAN", "starting_structure": "a calculated one from the Alexandria database", "slab": {"atoms": 72, "thickness_A": 12.8, "surface_cell": {"a": 8.13, "b": 8.92, "gamma": 106.9}}}, "ground_state": {"method": "r²SCAN", "program": "dft", "energy_above_hull_meV_per_atom": 48, "magnetic_order": "antiferromagnetic", "kind_of_order_is_decided_in_this_method": false}, "notes_on_the_results": {"notes": ["Another cut of this face gives 2.21 J/m², as the mean of its two sides.", "Another cut of this face gives 2.27 J/m².", "The remaining notes are on the crystal's structure and ground state.", "The crystal's relaxation began in space group Cmmm with 12 atoms in the primitive cell, and didn't keep that symmetry.", "Another structure of this formula, one from Alexandria in space group Cmmm, lies 22 meV per atom below the crystal.", "The magnetic order is undecided, since a last start reached a state below the one that is given, and no other orders were tried there.", "Relaxed from the opposed order's symmetrised structure and larger moments, the crystal reaches a state with parallel spins that lies 3.0 meV per Fe below the state that is given."]}, "run_times": {"this_property": ["The learned potential PET-OMat, first guess at the structure, which DFT may not use (24 atoms): 9 s on 4 vCPUs (AMD EPYC).", "The learned potential PET-OMat, screening and relaxations of candidate slabs, 4 runs: from 68 s (at most 96 atoms, 1 face) to 6.3 min (at most 96 atoms, 11 faces) on 16 vCPUs (AMD EPYC), summing to 11 min.", "r²SCAN relaxation in a fixed cell, 5 runs (spin-polarised, cell with vacuum): from 1.9 min (48 atoms, 30 k-points, 7 steps) to 12 min (72 atoms, 25 k-points, 7 steps) on 16 vCPUs (AMD EPYC), summing to 33 min.", "r²SCAN single point, 8 runs (spin-polarised): from 57 s (24 atoms, 693 k-points) to 7.6 min (72 atoms, 49 k-points, cell with vacuum) on 16 vCPUs (AMD EPYC), summing to 28 min.", "Together these used 19 vCPU-hours.", "These runs were for 5 cuts of its faces together."]}}